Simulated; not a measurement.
{"formula": "AgSeS2O8", "space_group": "C2/m", "property": "vacancy", "of": {"defect": "O vacancy", "charge": 0}, "method": {"name": "r²SCAN+rVV10 supercell, relaxed in a fixed cell", "program": "dft", "known_error": "In 25 pure metals the vacancy's energy was 0.3 eV from the measured one on average and up to 1.1 eV off, and O's in twelve oxides 0.8 eV and up to 1.9; no alloy or metallic compound was checked, and of magnetic compounds only two oxides, whose O vacancies were 0.3 and 0.9 eV too high."}, "notes": ["Only the neutral defect was calculated, though in a crystal with a gap a charged one may cost less.", "An element's sites are numbered in the order in which the structure lists them.", "The remaining notes are on the crystal's structure and ground state.", "Where the moments lie on non-metals, the gap in r²SCAN+rVV10 can be far narrower than a hybrid functional's.", "r²SCAN+rVV10 can choose the wrong magnetic order, or give one to a crystal that really has none."], "caution": "The crystal's structure or ground state is in some doubt; see the notes after the results.", "values": {"formation_energy_with_its_atom_put_in_its_element_eV": null, "element_as": null, "change_of_net_moment_muB": null}, "structure": {"cell": {"a": 8.766, "b": 5.104, "c": 7.324, "beta": 100.25}, "sites": [["Ag", "2a", 0, 0, 0], ["Se", "2c", 0, 0, 0.5], ["S", "4i", 0.3748, 0, 0.263], ["O", "4i", 0.2907, 0, 0.0751], ["O", "4i", 0.2886, 0, 0.4125], ["O", "8j", 0.0148, 0.2608, 0.7162]], "relaxed_in": "r²SCAN+rVV10", "starting_structure": "a calculated one from the Alexandria database"}, "ground_state": {"method": "r²SCAN+rVV10", "program": "dft", "energy_above_hull_meV_per_atom": 111, "magnetic_order": "antiferromagnetic"}, "notes_on_the_results": {"notes": ["Its energy isn't settled. Of the 59 atoms over 5.1 Å away, it moves 44 by more than the 0.5 Å that is allowed. The largest such move is O's 1.98 Å, so the supercell may be too small for it, or the crystal unstable. The crystal itself has a lower form, into which the defect lets it relax. With the atom put back, the supercell of 96 atoms relaxes to 40 meV per atom under the crystal, or 3.82 eV in all. There O has moved furthest, by 1.75 Å, and to within 0.1 Å the space group is P1. It changes the moments of atoms over 5.1 Å away by up to 0.3 μB, so the supercell has left the crystal's magnetic state. In a supercell of 96 atoms that repeats every 11.0 Å, the calculation gave 1.90 eV for the vacancy on O2, against O₂ molecules. The vacancy is set against the supercell relaxed without it, which lies 3.82 eV under the undistorted crystal. A lone vacancy's energy in this crystal may be very different, so nothing here counts as a value. A learned potential (PET-OMat) finds the crystal itself ready to distort, as DFT does, so DFT started from the undistorted crystal. Other minima weren't looked for, and one may be lower.", "The remaining notes are on the crystal's structure and ground state.", "The crystal's relaxation moved far from the starting structure.", "The crystal's strongest bonds, judged by their lengths, formed layers before its relaxation, and now form a three-dimensional network."]}, "run_times": {"this_property": ["The learned potential PET-OMat, relaxations of a supercell with a vacancy (95 atoms, 4 defect positions): 4.6 min on 16 vCPUs (AMD EPYC).", "r²SCAN+rVV10 relaxation in a fixed cell, 11 runs (8 k-points, spin-polarised): from 94 s (95 atoms, 6 steps) to 12 min (95 atoms, 62 steps) on 16 vCPUs (AMD EPYC), summing to 63 min.", "r²SCAN+rVV10 single point, 6 runs (spin-polarised): from 13 s (24 atoms, 32 k-points) to 5.1 min (95 atoms, 36 k-points) on 16 vCPUs, summing to 12 min.", "Together these used 21 vCPU-hours.", "Its runs, timed or not, include those on the perfect crystal, but not any shared ones behind its element's energy."]}}